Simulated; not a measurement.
{"formula": "MgZnF4", "space_group": "Pnc2", "property": "Raman spectrum", "method": {"name": "harmonic modes at Γ, from force constants, Born charges and Raman tensors by perturbation theory in r²SCAN, with Placzek's formula for a powder's areas at 532 nm and 300 K, off resonance", "program": "The DFT code, with our own scripts for the modes, their symmetries and their areas", "known_error": "In our tests on 40 insulators, half of 110 measured Raman lines were met within 1.4%, and nine in ten within 7%; the line of largest area was the one that is measured strongest in 8 of 10 crystals (whose spectra we took from memory), and no efficiency was set against a measured one."}, "notes": ["Strongest means of largest area. Widths aren't calculated, and a narrow line may stand taller.", "Only a few kinds of bond are examined in naming a mode's motion, so it may also stretch others.", "Stability away from Γ wasn't calculated.", "The remaining notes are on the crystal's structure and ground state.", "The gap of a halide in r²SCAN is typically 25 to 35% too narrow, by our tests."], "caution": "Some of these results are doubtful; see the notes after them.", "structure": {"cell": {"a": 5.096, "b": 4.63, "c": 5.606}, "sites": [["Mg", "2a", 0, 0, 0], ["Zn", "2b", 0.5, 0, 0.3183], ["F", "4c", 0.1631, 0.2331, 0.2685], ["F", "4c", 0.3268, 0.7276, 0.5407]], "relaxed_in": "r²SCAN", "starting_structure": "a calculated one from the Alexandria database"}, "values": {"lines_allowed_by_symmetry": 33, "strongest_line_cm-1": 266, "strongest_line_percent_of_area": 20, "strongest_line_efficiency_1e-9_per_cm_per_sr": 1.7, "total_efficiency_1e-9_per_cm_per_sr": 8.5, "lines": [{"frequency_cm-1": 133, "symmetry": "B1", "area_percent_of_strongest": 2, "kinetic_energy_and_motion": "F 70%, Zn 29%"}, {"frequency_cm-1": 136, "symmetry": "B1", "area_percent_of_strongest": 11, "kinetic_energy_and_motion": "F 94%"}, {"frequency_cm-1": 147, "symmetry": "A1", "area_percent_of_strongest": 63, "kinetic_energy_and_motion": "Zn 40%, F 39%, Mg 22%"}, {"frequency_cm-1": 153, "symmetry": "B2", "area_percent_of_strongest": 9, "kinetic_energy_and_motion": "F 52%, Zn 45%"}, {"frequency_cm-1": 169, "symmetry": "B2", "area_percent_of_strongest": 2, "kinetic_energy_and_motion": "Zn 86%"}, {"frequency_cm-1": 170, "symmetry": "B1", "area_percent_of_strongest": 6, "kinetic_energy_and_motion": "Zn 52%, F 34%"}, {"frequency_cm-1": 200, "symmetry": "A1", "area_percent_of_strongest": 48, "kinetic_energy_and_motion": "F 90%"}, {"frequency_cm-1": 208, "symmetry": "A2", "area_percent_of_strongest": "<1", "kinetic_energy_and_motion": "Zn 66%, F 32%"}, {"frequency_cm-1": 213, "symmetry": "B2", "area_percent_of_strongest": 13, "kinetic_energy_and_motion": "F 73%, Mg 22%"}, {"frequency_cm-1": 223, "symmetry": "A2", "area_percent_of_strongest": 3, "kinetic_energy_and_motion": "F 82%, Zn 18%"}, {"frequency_cm-1": 231, "symmetry": "B2", "area_percent_of_strongest": 4, "kinetic_energy_and_motion": "F 81%, Mg 16%"}, {"frequency_cm-1": 249, "symmetry": "A1", "area_percent_of_strongest": 16, "kinetic_energy_and_motion": "F 76%, Mg 23%"}, {"frequency_cm-1": 252, "symmetry": "B1", "area_percent_of_strongest": 10, "kinetic_energy_and_motion": "F 84%, Zn 16%; stretches Zn–F"}, {"frequency_cm-1": 261, "symmetry": "B2", "area_percent_of_strongest": 12, "kinetic_energy_and_motion": "Mg 53%, F 47%"}, {"frequency_cm-1": 266, "symmetry": "A1", "area_percent_of_strongest": 100, "kinetic_energy_and_motion": "F 95%; stretches Zn–F"}, {"frequency_cm-1": 275, "symmetry": "A2", "area_percent_of_strongest": 1, "kinetic_energy_and_motion": "F 89%"}, {"frequency_cm-1": 305, "symmetry": "B1", "area_percent_of_strongest": 11, "kinetic_energy_and_motion": "F 87%; stretches Zn–F"}, {"frequency_cm-1": 309, "symmetry": "A2", "area_percent_of_strongest": 8, "kinetic_energy_and_motion": "F 91%; stretches Zn–F and Mg–F"}, {"frequency_cm-1": 321, "symmetry": "B2", "area_percent_of_strongest": "<1", "kinetic_energy_and_motion": "F 88%; stretches Zn–F"}, {"frequency_cm-1": 343, "symmetry": "B1", "area_percent_of_strongest": "<1", "kinetic_energy_and_motion": "F 65%, Zn 26%; stretches Zn–F and Mg–F"}, {"frequency_cm-1": 352, "symmetry": "A2", "area_percent_of_strongest": "<1", "kinetic_energy_and_motion": "F 83%; stretches Zn–F"}, {"frequency_cm-1": 362, "symmetry": "B1", "area_percent_of_strongest": "<1", "kinetic_energy_and_motion": "Mg 56%, F 27%, Zn 17%"}, {"frequency_cm-1": 373, "symmetry": "A1", "area_percent_of_strongest": 15, "kinetic_energy_and_motion": "F 79%; stretches Zn–F"}, {"frequency_cm-1": 390, "symmetry": "B2", "area_percent_of_strongest": 31, "kinetic_energy_and_motion": "F 56%, Mg 40%; stretches Mg–F and Zn–F"}, {"frequency_cm-1": 393, "symmetry": "A2", "area_percent_of_strongest": 18, "kinetic_energy_and_motion": "Mg 57%, F 42%; stretches Mg–F"}, {"frequency_cm-1": 426, "symmetry": "A2", "area_percent_of_strongest": "<1", "kinetic_energy_and_motion": "F 90%; stretches Mg–F"}, {"frequency_cm-1": 431, "symmetry": "B2", "area_percent_of_strongest": 6, "kinetic_energy_and_motion": "F 65%, Mg 32%; stretches Mg–F"}, {"frequency_cm-1": 435, "symmetry": "B1", "area_percent_of_strongest": 9, "kinetic_energy_and_motion": "Mg 73%, F 23%; stretches Mg–F"}, {"frequency_cm-1": 439, "symmetry": "A1", "area_percent_of_strongest": 77, "kinetic_energy_and_motion": "F 96%; stretches Zn–F and Mg–F"}, {"frequency_cm-1": 454, "symmetry": "B1", "area_percent_of_strongest": 2, "kinetic_energy_and_motion": "F 71%, Mg 28%; stretches Mg–F"}, {"frequency_cm-1": 456, "symmetry": "A1", "area_percent_of_strongest": 11, "kinetic_energy_and_motion": "F 79%, Mg 19%; stretches Mg–F"}, {"frequency_cm-1": 487, "symmetry": "B2", "area_percent_of_strongest": 2, "kinetic_energy_and_motion": "F 79%, Mg 18%; stretches Mg–F and Zn–F"}, {"frequency_cm-1": 519, "symmetry": "A2", "area_percent_of_strongest": "<1", "kinetic_energy_and_motion": "F 91%; stretches Zn–F"}], "optical_modes_by_where_symmetry_allows_them": {"Raman": "8A2", "Raman and infrared": "7A1 + 9B1 + 9B2"}, "mean_electronic_permittivity": 2.19}, "ground_state": {"method": "r²SCAN", "program": "dft", "energy_above_hull_meV_per_atom": 6, "magnetic_order": "none"}, "notes_on_the_results": {"notes": ["The line at 439 cm⁻¹ is 77% as strong as the strongest, so the calculation's error could make them change places.", "In the vibration at 266 cm⁻¹, with the largest move of an atom taken as 0.1 Å, the first-order changes of length include −0.06 to +0.07 Å for Mg–F (1.98 to 2.03 Å long, and changing most at 1.98) and −0.09 to +0.09 Å for Zn–F (1.98 to 2.08 Å long, and changing most at 2.05).", "For the three strongest lines, the sites with at least 15% of the kinetic energy are: F1 (48%) and F2 (47%) in the A1 line at 266 cm⁻¹; F2 (54%) and F1 (42%) in the A1 line at 439 cm⁻¹; Zn (40%), F1 (37%) and Mg (22%) in the A1 line at 147 cm⁻¹. An element's sites are numbered in the structure's order.", "Polar modes are given at their transverse frequencies, with only the Raman area that is scattered within about 15 cm⁻¹ of those. Their longitudinal and oblique waves scatter at other frequencies, up to 580 cm⁻¹, and are left out of the lines, the total and the shares."]}, "run_times": {"this_property": ["r²SCAN DFPT Γ-point phonons, permittivity and Born charges with their ground state (12 atoms, 72 k-points, further k-points of its own for the field's response): 25 s on 16 vCPUs (AMD EPYC).", "r²SCAN DFPT Raman tensors and χ⁽²⁾ with their ground state (12 atoms, 36 k-points, 100-point k-mesh for the density and further k-points of its own for the field's response): 28 s on 16 vCPUs (AMD EPYC).", "Together these used 14 vCPU-minutes."]}}